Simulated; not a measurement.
{"material": "amorphous Si₆₁Al₂₃Ge₁₆ oxide", "family": "silicate glasses and oxynitrides", "design": {"base": "Si", "second": "Al", "second_percent": 23, "third": "Ge", "third_percent": 16, "fourth": null, "fourth_percent": 0, "nitrogen": 0}, "nominal_atomic_percent": {"Al": 7.97, "Ge": 5.55, "O": 65.34, "Si": 21.14}, "method": "One cell of this glass, which learned potentials quenched from the melt and DFT then relaxed. One cell's values scatter about the glass's. Springs kept the hot anions from pairing. So fast a quench leaves more disorder than a real glass has, and the composition may really crystallise or unmix. VASP then calculated the cells in r²SCAN+rVV10 at one k-point, without spin. A cell counts as relaxed if no force is over 0.15 eV/Å. A learned potential proposes how the ions follow a strain or a field, and directions in which it slides are pinned. That can leave one cell's modulus a fifth too high. The moduli are Voigt's averages, an upper bound. Neighbours are counted within 1.32 times the cation's usual distance to its three nearest anions, and their means are over the cations. The mean bond length averages each kind of bond's median. The formation energy is from the elements' crystals and molecules, whose runs had their own cutoff and k-meshes, with no correction. The electrons' responses are plain r²SCAN's. The spectrum is of independent electrons on a finer mesh, with the empty bands raised by HSE06's shift. Tauc's line is fitted where α is 30,000 to 200,000 per cm, and no gap is given where it ends well below the cells' lowest transitions. The index is at 633 nm, from ε∞ in a finite field, with that spectrum's dispersion.", "check_against_measurements": {"summary": "Against measurements on dense films and bulk glasses of oxides and oxynitrides, this method's mean error, and its root-mean-square error in a change, were: density 1% low and 5% (45 cases); Young's modulus 18% low and 21% (29 cases); index 1% high and 3% (34 cases); dielectric constant κ 3% low and 37% (76 cases); Tauc gap 13% low and 23% (31 cases, and 1 with no value). Over amorphous materials of all sorts, they were 1% high and 2% for 50 bond lengths, and 1% high and 13% for 53 coordination numbers. No formation energy or thermal conductivity was compared.", "properties": {"density": {"bar": "met", "least_change_taken_as_resolved": "12%"}, "Young's modulus": {"bar": "missed, with an error in a change of 21% (23% among films), against a bar of 11% and 64% for predicting no change", "least_change_taken_as_resolved": "26%"}, "refractive index": {"bar": "missed, with an error in a change of 4.1% among films, against a bar of 3.5% and 19% for predicting no change", "least_change_taken_as_resolved": "7%"}, "dielectric constant κ": {"bar": "missed, with an error in a change of 37% (45% among films), against a bar of 15% and 90% for predicting no change", "least_change_taken_as_resolved": "57%"}, "Tauc gap": {"bar": "missed, with an error in a change of 23%, against a bar of 9% and 39% for predicting no change", "least_change_taken_as_resolved": "26%"}, "mean bond length": {"bar": "missed, with an error in a change of 2.7% among films, against a bar of 2% and 22% for predicting no change", "least_change_taken_as_resolved": "4%"}, "mean coordination number": {"bar": "missed, with an error in a change of 13% (15% among films), against a bar of 10% and 69% for predicting no change", "least_change_taken_as_resolved": "17%"}}}, "atoms_in_the_cell": {"Al": 8, "Ge": 5, "O": 64, "Si": 21}, "density_g_per_cm3": 2.881, "youngs_modulus_gpa": 82.202, "mean_coordination": 4.059, "mean_bond_length_angstrom": 1.67, "formation_energy_ev_per_atom": -2.791, "static_dielectric_constant": 5.457, "refractive_index": 1.585, "tauc_gap_ev": 5.239, "bulk_modulus_gpa": 46.186, "shear_modulus_gpa": 34.155, "electronic_dielectric_constant": 2.478, "hse06_gap_between_levels_at_gamma_ev": 4.979, "failures": [], "structure_from_the_learned_potential": {"cubic_cell_side_angstrom": 10.966, "positions_angstrom": {"Al": [[1.894, 6.4, 3.348], [2.534, 2.181, 0.912], [10.747, 1.224, 7.139], [5.574, 6.975, 10.242], [1.098, 0.616, 3.138], [9.696, 7.446, 2.426], [3.827, 8.054, 7.417], [7.79, 9.834, 6.841]], "Ge": [[5.911, 4.124, 6.982], [6.462, 6.98, 6.367], [5.41, 3.798, 9.97], [3.641, 1.385, 9.285], [8.446, 7.276, 8.739]], "O": [[2.9, 5.183, 4.051], [7.141, 4.654, 2.97], [1.72, 5.706, 10.055], [3.467, 9.833, 0.096], [6.212, 5.731, 7.595], [0.872, 2.061, 1.844], [4.695, 8.28, 9.133], [2.576, 0.885, 4.075], [7.403, 3.3, 6.97], [0.948, 0.098, 6.409], [0.646, 2.727, 7.027], [4.183, 2.887, 3.473], [3.617, 0.87, 1.792], [6.151, 9.979, 10.641], [9.304, 9.99, 5.995], [9.809, 8.246, 9.254], [9.626, 4.332, 5.972], [10.217, 7.974, 0.917], [8.093, 10.718, 3.717], [5.24, 7.809, 0.752], [2.886, 3.172, 5.709], [4.522, 10.919, 8.97], [9.532, 2.632, 0.318], [4.357, 2.397, 10.524], [7.469, 2.341, 1.873], [7.275, 7.077, 9.946], [2.81, 6.743, 7.864], [7.319, 6.378, 4.991], [7.951, 2.753, 4.522], [7.479, 1.207, 10.385], [9.654, 3.496, 2.756], [1.603, 7.679, 4.581], [5.165, 3.212, 8.298], [8.071, 7.004, 2.542], [1.885, 10.249, 8.75], [3.803, 8.997, 2.555], [6.264, 9.192, 2.98], [2.1, 6.343, 1.637], [10.873, 6.442, 3.358], [10.013, 8.687, 3.886], [10.276, 6.933, 5.961], [2.713, 3.871, 0.816], [3.27, 9.581, 6.752], [7.639, 8.033, 7.265], [0.264, 4.528, 0.933], [1.561, 10.296, 2.043], [10.594, 0.328, 3.929], [4.85, 5.389, 10.188], [5.365, 0.529, 3.828], [4.943, 7.671, 6.152], [5.126, 4.377, 5.445], [9.022, 5.811, 8.027], [7.032, 3.685, 10.61], [0.577, 5.418, 7.623], [8.674, 9.922, 10.924], [2.89, 1.461, 7.66], [6.536, 9.979, 5.641], [9.256, 1.648, 6.443], [5.473, 6.751, 3.101], [0.277, 10.038, 10.717], [2.625, 4.049, 8.223], [7.659, 10.408, 8.457], [10.742, 0.894, 8.869], [2.08, 1.234, 10.347]], "Si": [[0.874, 0.124, 9.692], [3.995, 1.278, 3.44], [9.981, 9.007, 10.708], [3.07, 10.099, 1.636], [0.016, 7.509, 4.645], [7.9, 2.455, 0.304], [8.045, 3.32, 3.039], [7.524, 10.607, 10.031], [5.215, 8.16, 2.308], [2.178, 2.963, 7.107], [4.71, 9.673, 10.028], [3.757, 3.986, 4.624], [6.988, 6.206, 3.393], [1.951, 5.552, 8.465], [10.572, 3.169, 1.466], [6.535, 10.352, 4.078], [10.138, 5.575, 6.878], [2.221, 10.638, 7.215], [8.634, 3.02, 5.967], [9.486, 10.269, 4.425], [1.757, 5.158, 0.617]]}}, "structure_relaxed_by_dft": {"cubic_cell_side_angstrom": 10.811, "positions_angstrom": {"Al": [[1.888, 6.47, 3.255], [2.62, 2.205, 0.841], [10.533, 1.182, 7.195], [5.495, 6.937, 10.052], [1.091, 0.634, 3.097], [9.552, 7.278, 2.343], [3.796, 8.122, 7.235], [7.724, 9.609, 6.739]], "Ge": [[5.662, 3.938, 7.002], [6.31, 6.756, 6.292], [5.322, 3.779, 10.114], [3.793, 1.593, 9.042], [8.372, 7.124, 8.616]], "O": [[2.873, 5.242, 3.944], [6.964, 4.441, 2.838], [1.593, 5.664, 9.829], [3.456, 9.723, 0.06], [5.956, 5.564, 7.57], [0.953, 2.086, 1.84], [4.722, 8.276, 8.936], [2.545, 0.77, 4.102], [7.181, 3.174, 6.948], [0.932, 0.26, 6.295], [0.534, 2.715, 7.405], [3.946, 2.855, 3.384], [3.557, 0.806, 1.794], [6.153, 9.906, 10.567], [9.227, 9.756, 5.882], [9.74, 8.128, 9.026], [9.44, 4.171, 5.873], [10.063, 7.72, 0.809], [7.956, 10.58, 3.646], [5.193, 7.708, 0.738], [2.289, 3.223, 5.444], [4.612, 0.102, 8.819], [9.495, 2.641, 0.308], [4.332, 2.337, 10.619], [7.43, 2.128, 1.822], [7.206, 6.967, 9.831], [2.74, 6.872, 7.758], [7.103, 5.97, 4.968], [7.728, 2.61, 4.493], [7.487, 1.254, 10.082], [9.521, 3.39, 2.785], [1.553, 7.676, 4.568], [5.029, 3.009, 8.433], [7.951, 6.811, 2.585], [2.019, 10.161, 8.498], [3.669, 8.787, 2.526], [6.119, 9.025, 3.004], [2.111, 6.425, 1.537], [10.771, 6.354, 3.289], [9.849, 8.575, 3.735], [9.975, 6.809, 5.807], [2.679, 3.917, 0.733], [3.36, 9.643, 6.469], [7.533, 7.802, 7.12], [0.254, 4.587, 1.028], [1.489, 10.135, 2.015], [10.41, 0.397, 3.844], [4.729, 5.362, 10.082], [5.317, 0.591, 3.813], [4.856, 7.542, 5.991], [4.758, 4.038, 5.54], [8.922, 5.62, 7.955], [6.994, 3.705, 10.572], [0.636, 5.392, 7.314], [8.738, 9.848, 10.781], [2.938, 1.57, 7.41], [6.438, 9.855, 5.616], [9.057, 1.54, 6.436], [5.347, 6.569, 3.062], [0.543, 9.692, 10.518], [2.716, 4.148, 7.941], [7.614, 10.126, 8.355], [10.529, 0.655, 8.855], [2.129, 1.28, 10.115]], "Si": [[1.012, 0.06, 9.544], [3.91, 1.23, 3.414], [9.974, 8.837, 10.5], [2.994, 9.924, 1.594], [10.786, 7.433, 4.576], [7.882, 2.411, 0.279], [7.912, 3.14, 3.003], [7.535, 10.465, 9.9], [5.105, 7.993, 2.296], [2.008, 3.013, 7.002], [4.73, 9.656, 9.867], [3.458, 3.915, 4.545], [6.837, 5.97, 3.343], [1.94, 5.603, 8.256], [10.487, 3.169, 1.5], [6.421, 10.211, 4.055], [9.963, 5.446, 6.725], [2.291, 10.674, 6.98], [8.412, 2.891, 5.933], [9.354, 10.131, 4.324], [1.718, 5.202, 0.573]]}}, "run_times": ["melt and quench on the learned potential PET-MAD-S 1.6 (with VASP's single points, to correct its pressure), 6 runs (98 to 101 atoms): 7,199 to 15,813 s each on 4 vCPUs (AMD EPYC, Intel Xeon).", "r²SCAN+rVV10 relaxation in VASP, 6 runs (98 to 101 atoms): 493 to 1,123 s each on 16 vCPUs (AMD EPYC, Intel Xeon).", "r²SCAN response to a field in VASP, 4 runs (98 to 101 atoms): 991 to 2,062 s each on 16 vCPUs (AMD EPYC, Intel Xeon).", "r²SCAN+rVV10 force constants in VASP, 4 runs (98 to 101 atoms): 842 to 1,354 s each on 16 vCPUs (AMD EPYC, Intel Xeon).", "r²SCAN+rVV10 elastic constants in VASP, 6 runs (98 to 101 atoms): 1,732 to 3,555 s each on 16 vCPUs (AMD EPYC).", "HSE06 levels in VASP, 4 runs (98 to 101 atoms): 195 to 227 s each on 16 vCPUs (AMD EPYC).", "r²SCAN optical spectrum in VASP, 4 runs (98 to 101 atoms): 564 to 885 s each on 16 vCPUs (AMD EPYC).", "r²SCAN response to a field in VASP (again, by damped steps, as the Born charges had missed their sum rule), 2 runs (98 to 101 atoms): 1,531 to 2,455 s each on 16 vCPUs (AMD EPYC, Intel Xeon)."]}